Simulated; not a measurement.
{"formula": "NdCo2B2", "space_group": "P2_1/c", "property": "Bader charges", "method": {"name": "r²SCAN, with Bader's analysis of the density", "program": "our DFT code", "known_error": "In our tests on ten compounds of lanthanides with 4f in the core, our DFT code's charge on the lanthanide was 0.03 to 0.08 e higher than VASP's, and no other element's differed by more."}, "notes": ["A Bader charge is not an oxidation state: in a salt it's usually smaller, and in an alloy it also counts how the atoms share the space.", "Our own script averages the atoms' charges, and gives any maximum of the density on a bond between two like atoms of a non-metal or metalloid to those atoms.", "Electrons between the atoms, as in an electride, count as an atom's unless the density has a maximum there.", "The remaining notes are on the crystal's structure and ground state.", "A measured crystal that otherwise matches it is reported with a distortion to a lower symmetry, which the calculated one lacks.", "A real form can lie above another if it is made at high pressure or temperature. DFT can also misrank two forms, as r²SCAN puts rutile above anatase, and hcp Co above bcc.", "Nd is calculated as trivalent, with its 4f electrons held in the core, so their moment and levels are left out. Its PAW file is pslibrary's, regenerated with an added f projector that was set by agreement with VASP.", "r²SCAN puts the magnetic metals Cr, Fe and Co too low in energy beside many of their compounds, so one that has been made can seem unstable, most of all where that element is among its competing phases."], "caution": "The crystal's structure or ground state is in some doubt; see the notes after the results.", "structure": {"cell": {"a": 6.741, "b": 5.75, "c": 6.443, "beta": 92.83}, "sites": [["Nd", "4e", 0.2461, 0.1216, 0.4895], ["Co", "4e", 0.1338, 0.6748, 0.3107], ["Co", "4e", 0.3821, 0.6046, 0.6119], ["B", "4e", 0.0728, 0.5674, 0.6035], ["B", "4e", 0.4256, 0.6441, 0.3145]], "relaxed_in": "r²SCAN", "starting_structure": "a measured one from the Crystallography Open Database"}, "values": {"mean_charges_e": {"Nd": 1.59, "Co": -0.24, "B": -0.55}, "mean_basin_volumes_Å3": {"Nd": 17.8, "Co": 12.3, "B": 10.0}}, "ground_state": {"method": "r²SCAN", "program": "our DFT code", "energy_above_hull_meV_per_atom": 57, "magnetic_order_without_4f_moments": "none"}, "notes_on_the_results": {"notes": ["The remaining notes are on the crystal's structure and ground state.", "The crystal's relaxation began in space group P-1 with 20 atoms in the primitive cell, and ended within 0.03 Å of the higher symmetry of space group P2_1/c.", "The crystal lies 57 meV per atom above another structure of this formula, one from the Materials Project in space group I4/mmm."]}, "run_times": {"this_property": ["Our DFT code, r²SCAN single point with Bader charges (20 atoms, 360 k-points): 74 s on 16 vCPUs (AMD EPYC)."]}}